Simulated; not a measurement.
{"formula": "Fr2MnCl4", "space_group": "I4/mmm", "property": "relaxed structure and formation energy", "method": {"name": "r²SCAN+U+rVV10 (U = 1.7 eV on Mn)", "program": "dft", "known_error": "On oxides and halides with a U in our tests, it missed measured formation enthalpies by 0.03 eV per atom and volumes by 2% on average."}, "notes": ["DFT took every step of the relaxation. No distortion of lower symmetry was looked for, except any that an order of spins or orbitals brings, so the crystal may be unstable against one.", "The values with spin–orbit coupling rest on a further run, with no atom moved and the spins started along c. All the others leave it out.", "The hull is built from a list of measured and predicted phases of these elements, in the same method. Most of those were relaxed by a learned potential and then loosely by DFT, which in a few left the potential's cell as it was.", "The energies of the metals with a U, and of O₂, F₂ and Cl₂, each have a shift that is fitted to measured formation enthalpies.", "A label such as Cl1 counts that element's sites, in the structure's order.", "The formation energy is relative to bcc Fr (a calculated form, as the solid has never been made), Mn's fitted energy and Cl₂'s fitted energy.", "Nearly all the compounds of Fr from which the hull is built are copies of like elements' compounds, so a missing competing phase is likelier than usual.", "Francium has no stable isotope, so this crystal is radioactive.", "Its gap is called direct or indirect in the zone of the magnetic cell, which is twice as large as the crystal's primitive cell and folds its bands.", "In our tests on five chlorides and bromides, the gap in r²SCAN with a U was up to 1.5 eV too narrow.", "r²SCAN+U+rVV10 can choose the wrong magnetic order, or give one to a crystal that really has none."], "structure": {"cell": {"a": 5.149, "c": 17.108}, "sites": [["Fr", "4e", 0, 0, 0.3547], ["Mn", "2a", 0, 0, 0], ["Cl", "4c", 0, 0.5, 0], ["Cl", "4e", 0, 0, 0.1474]], "relaxed_in": "r²SCAN+U+rVV10 (U = 1.7 eV on Mn)", "before_relaxation": {"source": "a guess, made by putting other elements into another crystal's structure, with its cell estimated from like compounds, by learned potentials and a fit to DFT's volumes", "space_group": "I4/mmm", "cell": {"a": 5.221, "c": 17.212}, "sites": [["Fr", "4e", 0, 0, 0.3563], ["Mn", "2a", 0, 0, 0], ["Cl", "4c", 0, 0.5, 0], ["Cl", "4e", 0, 0, 0.1485]]}}, "values": {"formation_energy_eV_per_atom": -2.027, "energy_above_hull_meV_per_atom": 2, "band_gap_eV": 4.43, "gap_is_direct": false, "least_direct_gap_eV": 4.64, "density_g_per_cm3": 4.71, "volume_Å3_per_atom": 32.4, "magnetic_order": "antiferromagnetic", "kind_of_order_is_decided_in_this_method": true, "net_moment_μB_per_formula_unit": 0.0, "formation_energy_with_spin_orbit_eV_per_atom": -2.027, "band_gap_with_spin_orbit_eV": 4.43, "dimensions_of_bonding": 3, "is_polar": false, "nearest_neighbours_Å": {"Mn–Cl": 2.52, "Fr–Cl": 3.55}, "neighbours": {"Fr": "9 Cl (1 at 3.55, 4 at 3.58 and 4 at 3.64 Å)", "Mn": "6 Cl (2 at 2.52 and 4 at 2.57 Å) [MnCl₆ octahedron]", "Cl1": "2 Mn at 2.57 Å (180° apart) and 4 Fr at 3.58 Å", "Cl2": "1 Mn at 2.52 Å and 5 Fr (1 at 3.55 and 4 at 3.64 Å)"}, "lowest_mixture_of_other_formulas": [{"formula": "FrMnCl3", "space_group": "R-3m", "share_of_atoms": 0.714, "formation_energy_eV_per_atom": -1.957, "structure_is_by_analogy": true}, {"formula": "FrCl", "space_group": "Pm-3m", "share_of_atoms": 0.286, "formation_energy_eV_per_atom": -2.21, "structure_is_by_analogy": true}], "energy_above_that_mixture_meV_per_atom": 2}, "notes_on_the_results": {"notes": ["Through its 6 Cl, Mn shares corners with 4 Mn (Mn–Cl–Mn 180°). That count leaves out Fr.", "Another structure of this formula, one built by analogy with a form of Cs₂CoCl₄, in space group Pnma, lies 23 meV per atom above the crystal.", "The relaxed crystal is itself among the listed phases, one built by analogy with a form of Cs₂MnCl₄.", "Occupations of the d shells' natural orbitals, out of 1 for each spin, with U = 1.7 eV on Mn: Mn, majority 1.00 × 3, 0.99 × 2 and minority 0.10, 0.09, 0.03 × 2, 0.02."]}, "run_times": {"relaxation_and_ground_state": ["r²SCAN+U+rVV10 single point, 7 runs (spin-polarised): from 26 s (7 atoms, 75 k-points, light settings) to 90 s (14 atoms, 32 k-points, light settings) on 4 vCPUs (Intel Xeon), summing to 6.3 min.", "r²SCAN+U+rVV10 single point, 2 runs (14 atoms, spin-polarised): 27 s (36 k-points, light settings) and 49 s (90 k-points) on 16 vCPUs (Intel Xeon).", "r²SCAN+U+rVV10 relaxation (7 atoms, 36 k-points, spin-polarised, 5 steps): 3.6 min on 4 vCPUs (Intel Xeon).", "r²SCAN+U+rVV10 single point with band energies, 3 runs (14 atoms, spin-polarised): from 24 s (16 k-points, bands at 11 k-points) to 55 s (90 k-points, bands at 47 k-points) on 16 vCPUs (Intel Xeon), summing to 1.9 min.", "r²SCAN+U+rVV10+SOC single point with band energies (14 atoms, 16 k-points, bands at 11 k-points): 2.7 min on 16 vCPUs (Intel Xeon).", "Together these used 2.2 vCPU-hours."]}}